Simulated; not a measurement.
{"formula": "La2RuAgZn", "space_group": "P2_1/m", "property": "relaxed structure and formation energy", "method": {"name": "r²SCAN", "program": "dft", "known_error": "On alloys and other crystals with few anions or none in our tests, it missed measured formation enthalpies by 0.05 eV per atom and volumes by 1.5% on average. Its competing phases and elements may have used any of our builds. Put on one zero, their energies agreed within 0.13 meV per atom in nine of ten, but about one magnetic run in fifty ended in another state."}, "notes": ["A learned potential took the relaxation's first steps, and DFT finished it. No distortion of lower symmetry was looked for, except any that an order of spins or orbitals brings, so the crystal may be unstable against one.", "The hull is built from a list of measured and predicted phases of these elements, in the same method. Most of those were relaxed by a learned potential and then loosely by DFT, which in a few left the potential's cell as it was.", "In our tests the cohesive energies of 22 transition metals missed by 0.4 eV per atom on average, and a compound carries its elements' errors in proportion.", "The states at the Fermi level are averaged over about 0.1 eV.", "A label such as La1 counts that element's sites, in the structure's order.", "The formation energy is relative to double hcp La, hcp Ru, fcc Ag and hcp Zn.", "Our list of phases has no other structure of this formula, so none was compared."], "structure": {"cell": {"a": 7.668, "b": 4.212, "c": 7.896, "beta": 107.74}, "sites": [["La", "2e", 0.1262, 0.25, 0.3475], ["La", "2e", 0.2719, 0.25, 0.9601], ["Ru", "2e", 0.8642, 0.25, 0.891], ["Ag", "2e", 0.6612, 0.25, 0.3413], ["Zn", "2e", 0.5512, 0.25, 0.6559]], "relaxed_in": "r²SCAN", "before_relaxation": {"source": "a calculated one from the Alexandria database", "space_group": "P2_1/m", "cell": {"a": 7.737, "b": 4.241, "c": 7.906, "beta": 108.36}, "sites": [["La", "2e", 0.1232, 0.25, 0.348], ["La", "2e", 0.2752, 0.25, 0.9637], ["Ru", "2e", 0.8694, 0.25, 0.8926], ["Ag", "2e", 0.6658, 0.25, 0.3378], ["Zn", "2e", 0.553, 0.25, 0.6541]]}}, "values": {"formation_energy_eV_per_atom": -0.313, "energy_above_hull_meV_per_atom": 46, "cohesive_energy_eV_per_atom": 4.01, "band_gap_eV": 0.0, "states_at_fermi_level_per_eV_per_atom": 0.68, "unenhanced_sommerfeld_coefficient_mJ_per_K2_per_mol_of_atoms": 1.61, "density_g_per_cm3": 7.55, "volume_Å3_per_atom": 24.29, "magnetic_order": "none", "dimensions_of_bonding": 3, "is_polar": false, "nearest_neighbours_Å": {"Ru–Zn": 2.55, "Ag–Zn": 2.67, "La–Ru": 2.77}, "neighbours": {"La1": "3 Ru (2 at 2.84 and 1 at 3.55 Å, the nearest two 96° apart), 3 Zn (2 at 3.26 and 1 at 3.42 Å), 3 Ag (2 at 3.27 and 1 at 3.55 Å) and 3 La (1 at 3.56 and 2 at 3.89 Å)", "La2": "3 Ru (2 at 2.77 and 1 at 3.01 Å), 3 Ag (2 at 3.33 and 1 at 3.54 Å), 5 La (1 at 3.56, 2 at 3.89 and 2 at 3.97 Å) and 3 Zn (2 at 3.60 and 1 at 3.67 Å)", "Ru": "1 Zn at 2.55 Å, 6 La (5 at 2.77 to 3.01 and 1 at 3.55 Å) and 2 Ru at 3.09 Å", "Ag": "3 Zn (2 at 2.67 and 1 at 2.86 Å) and 6 La at 3.27 to 3.55 Å", "Zn": "1 Ru at 2.55 Å, 3 Ag (2 at 2.67 and 1 at 2.86 Å), 2 Zn at 3.15 Å and 3 La (2 at 3.26 and 1 at 3.42 Å)"}, "lowest_mixture_of_other_formulas": [{"formula": "La5Ru3Zn2", "space_group": "I2_13", "share_of_atoms": 0.5, "formation_energy_eV_per_atom": -0.392, "structure_is_by_analogy": true}, {"formula": "LaAg2", "space_group": "Imma", "share_of_atoms": 0.3, "formation_energy_eV_per_atom": -0.3, "structure_is_from": "the Materials Project"}, {"formula": "LaRuZn2", "space_group": "Pnma", "share_of_atoms": 0.2, "formation_energy_eV_per_atom": -0.367, "structure_is_by_analogy": true}], "energy_above_that_mixture_meV_per_atom": 46}, "notes_on_the_results": {"notes": ["No lower state came from starting with parallel spins."]}, "run_times": {"relaxation_and_ground_state": ["The learned potential PET-MAD, first guess at the structure, which DFT may not use (10 atoms): 14 s on 4 vCPUs (AMD EPYC).", "r²SCAN single point, 2 runs (10 atoms): 19 s (140 k-points, light settings) and 23 s (36 k-points, spin-polarised) on 4 vCPUs (AMD EPYC).", "r²SCAN single point, 3 runs (10 atoms): from 11 s (140 k-points, spin-polarised, light settings) to 13 s (384 k-points) on 16 vCPUs (AMD EPYC), summing to 36 s.", "r²SCAN relaxation (10 atoms, 150 k-points, 6 steps): 20 s on 16 vCPUs (AMD EPYC).", "r²SCAN single point with band energies (10 atoms, 200 k-points, bands at 270 k-points): 20 s on 16 vCPUs (AMD EPYC).", "Together these used 24 vCPU-minutes."]}}